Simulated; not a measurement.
{"formula": "Sn6SiO8", "space_group": "F-43m", "property": "vacancy", "of": {"defect": "O vacancy", "site": ["O", "16e", 0.8964, 0.8964, 0.8964], "charge": 0}, "method": {"name": "r²SCAN supercell, relaxed in a fixed cell", "program": "dft", "known_error": "In 25 pure metals the vacancy's energy was 0.3 eV from the measured one on average and up to 1.1 eV off, and O's in twelve oxides 0.8 eV and up to 1.9; no alloy or metallic compound was checked, and of magnetic compounds only two oxides, whose O vacancies were 0.3 and 0.9 eV too high."}, "notes": ["It is in a supercell of 60 atoms that repeats every 10.4 Å.", "In the compound the chemical potential of O is at most its element's, and wherever it is lower, the vacancy costs less by as much.", "Only the neutral defect was calculated, though in a crystal with a gap a charged one may cost less.", "An element's sites are numbered in the order in which the structure lists them.", "The values leave out spin–orbit coupling.", "The remaining notes are on the crystal's structure and ground state.", "The gap in r²SCAN is typically 20 to 30% too narrow, by our tests."], "caution": "Some of these results are doubtful; see the notes after them.", "structure": {"cell": {"a": 10.358}, "sites": [["Sn", "24f", 0.2411, 0, 0], ["Si", "4c", 0.25, 0.25, 0.25], ["O", "16e", 0.1579, 0.1579, 0.1579], ["O", "16e", 0.8964, 0.8964, 0.8964]], "relaxed_in": "r²SCAN", "starting_structure": "a calculated one from the Open Quantum Materials Database"}, "values": {"formation_energy_with_its_atom_put_in_its_element_eV": 3.79, "the_same_with_no_atom_moved_eV": 4.17, "element_as": "O₂ molecules", "change_of_net_moment_muB": 0.0}, "ground_state": {"method": "r²SCAN", "program": "dft", "energy_above_hull_meV_per_atom": 54, "magnetic_order": "none"}, "notes_on_the_results": {"notes": ["Another defect let the crystal relax to a form that is 7 meV per atom lower, so the crystal is unstable at 0 K.", "Of the sites that DFT relaxed, the cheapest is O2.", "Relaxing moves the nearest atoms: 3 Sn by 0.18 Å inwards.", "The crystal's gap in r²SCAN is 1.75 eV, and the vacancy leaves 2.0 electrons in it, about 0.3 eV above the valence band.", "The vacancy is set against the supercell relaxed without it, which lies 0.10 eV under the undistorted crystal. A learned potential (PET-OMat) finds the crystal itself ready to distort, as DFT does, so DFT started from the undistorted crystal. Other minima weren't looked for, and one may be lower. Also relaxed: O1, 1.40 eV higher (its largest move is Si's 0.41 Å).", "The remaining notes are on the crystal's structure and ground state.", "Another structure of this formula, a measured one (COD 9010609) in space group P6_3mc, lies 9 meV per atom below the crystal."]}, "run_times": {"this_property": ["The learned potential PET-OMat, relaxations of a supercell with a vacancy (59 atoms, 2 defect positions): 2.9 min on 16 vCPUs (AMD EPYC).", "r²SCAN relaxation in a fixed cell, 3 runs (2×2×2 k-mesh): from 23 s (60 atoms, 5 steps) to 41 s (59 atoms, 10 steps) on 16 vCPUs (AMD EPYC), summing to 1.7 min.", "r²SCAN single point, 6 runs: from 25 s (59 atoms, 2×2×2 k-mesh, spin-polarised) to 34 s (60 atoms, 3×3×3 k-mesh) on 16 vCPUs (AMD EPYC), summing to 2.8 min.", "r²SCAN single point, 3 runs: from 9 s (15 atoms, 32 k-points) to 43 s (59 atoms, 2×2×2 k-mesh) on 4 vCPUs (AMD EPYC), summing to 63 s.", "Together these used 2.0 vCPU-hours.", "Its runs, timed or not, include those on the perfect crystal, but not any shared ones behind its element's energy."]}}